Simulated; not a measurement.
{"formula": "Sr2Ca3Ag4", "space_group": "P2_1/c", "property": "electric field gradients and quadrupole couplings", "method": {"name": "r²SCAN", "program": "dft", "known_error": "In our tests on 74 crystals, 83 quadrupole couplings of various elements lay typically 10% from the measured ones, and within 25% four times in five, though small ones can be far off."}, "notes": ["The gradients are for atoms at rest. Vzz is the tensor's principal value of largest size. A coupling is the size of eQVzz/h, for the isotope's tabulated quadrupole moment Q (Stone, IAEA, INDC(NDS)-0833, 2021). A site's number counts its element's sites in the structure's order."], "caution": "Some of these results are doubtful; see the notes after them.", "values": {"sites": {"Sr": {"Vzz_1e21_V_per_m2": 1.54, "asymmetry": 0.99, "isotope": "87Sr", "quadrupole_coupling_size_MHz": 11.4, "highest_NQR_line_MHz": 1.74}, "Ca1": {"Vzz_1e21_V_per_m2": 0.47, "asymmetry": 0.16, "Vzz_axis": "at 90° to its shortest bond (to Ag)", "isotope": "43Ca", "quadrupole_coupling_size_MHz": 0.465, "highest_NQR_line_MHz": 0.099}, "Ca2": {"Vzz_1e21_V_per_m2": 0.65, "asymmetry": 0.68, "Vzz_axis": "at 90° to its shortest bond (to Ag)", "isotope": "43Ca", "quadrupole_coupling_size_MHz": 0.636, "highest_NQR_line_MHz": 0.13}, "Ag1": {"Vzz_1e21_V_per_m2": -3.98, "asymmetry": 0.85}, "Ag2": {"Vzz_1e21_V_per_m2": -3.96, "asymmetry": 0.85}}}, "structure": {"cell": {"a": 8.367, "b": 8.336, "c": 8.157, "beta": 108.35}, "sites": [["Sr", "4e", 0.3053, 0.175, 0.4274], ["Ca", "2a", 0, 0, 0], ["Ca", "4e", 0.2533, 0.6728, 0.2506], ["Ag", "4e", 0.0021, 0.1218, 0.6224], ["Ag", "4e", 0.4196, 0.5361, 0.6274]], "relaxed_in": "r²SCAN", "starting_structure": "a calculated one from the Alexandria database"}, "ground_state": {"method": "r²SCAN", "program": "dft", "energy_above_hull_meV_per_atom": 0, "magnetic_order": "none"}, "notes_on_the_results": {"notes": ["At Ca1, a coarser mesh of k-points changes the gradient by 6%.", "At Sr, Ag1 and Ag2, a coarser mesh of k-points may change the gradient by up to a quarter, or by 0.04 × 10²¹ V/m² where it is small.", "Where the asymmetry is near 1, Vzz's sign and axis say little."]}, "run_times": {"this_property": ["r²SCAN single point with electric field gradients, 2 runs (18 atoms): 22 s (180 k-points) and 51 s (352 k-points) on 16 vCPUs (AMD EPYC)."]}}